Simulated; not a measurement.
{"formula": "LiScGe", "space_group": "P-62m", "property": "Bader charges", "method": {"name": "r²SCAN, with Bader's analysis of the density", "program": "our DFT code", "known_error": "In our tests on over 100 crystals, our DFT code's and VASP's mean charges of an element differed by 0.01 e in the median, and by about 0.3 e at most, in perchlorates, where our DFT code's match a calculation with all the electrons."}, "notes": ["Sites are numbered by element in the order of the structure's list, and are given only where an element's atoms differ by 0.05 e or more.", "A Bader charge is not an oxidation state: in a salt it's usually smaller, and in an alloy it also counts how the atoms share the space.", "Our own script averages the atoms' charges, and gives any maximum of the density on a bond between two like atoms of a non-metal or metalloid to those atoms.", "Electrons between the atoms, as in an electride, count as an atom's unless the density has a maximum there."], "values": {"mean_charges_e": {"Li": 0.83, "Sc": 1.52, "Ge": -2.35}, "charges_of_unlike_sites_e": {"Ge1": -2.44, "Ge2": -2.3}, "mean_basin_volumes_Å3": {"Li": 3.4, "Sc": 12.7, "Ge": 36.2}}, "structure": {"cell": {"a": 6.679, "c": 4.061}, "sites": [["Li", "3f", 0.2341, 0, 0], ["Sc", "3g", 0.5693, 0, 0.5], ["Ge", "1b", 0, 0, 0.5], ["Ge", "2c", "1/3", "2/3", 0]], "relaxed_in": "r²SCAN", "starting_structure": "a calculated one from the Open Quantum Materials Database"}, "ground_state": {"method": "r²SCAN", "program": "our DFT code", "energy_above_hull_meV_per_atom": 0, "magnetic_order": "none"}, "run_times": {"this_property": ["Our DFT code, r²SCAN single point with Bader charges (9 atoms, 768 k-points): 32 s on 4 vCPUs (Intel Xeon)."]}}